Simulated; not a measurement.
{"formula": "Ge5Te6", "space_group": "C2/m", "property": "plasma frequency and Fermi velocity", "method": {"name": "r²SCAN+rVV10", "program": "The DFT code and BoltzTraP2 26.3.1", "known_error": "In our tests on 28 metals, its plasma frequencies missed the measured ones by 13% in the median and were mostly too high, most of all in the magnets Fe and FeSn, at 1.7 and 2.6 times the measured."}, "notes": ["BoltzTraP2 interpolated the bands from 12530 irreducible k-points. The sums over the Fermi surface are at 300 K, without spin–orbit coupling. The plasma frequency is Drude's, unscreened. All electrons are taken to have one mean free path λ, which isn't calculated. Correlations that make electrons heavier are left out."], "values": {"plasma_frequency_eV": 3.61, "rms_fermi_velocity_1e5_m_per_s": 5.0, "resistivity_times_mean_free_path_1e-16_ohm_m2": 20.6, "lowest_plasma_frequency_eV": 3.48, "highest_plasma_frequency_eV": 3.77, "resistivity_times_mean_free_path_along_best_axis_1e-16_ohm_m2": 18.5, "resistivity_times_mean_free_path_along_worst_axis_1e-16_ohm_m2": 21.8}, "structure": {"cell": {"a": 7.098, "b": 12.471, "c": 7.109, "beta": 109.92}, "sites": [["Ge", "2a", 0, 0, 0], ["Ge", "4g", 0, 0.3165, 0], ["Ge", "4h", 0, 0.1579, 0.5], ["Te", "4i", 0.2521, 0, 0.7526], ["Te", "8j", 0.2445, 0.3352, 0.7449]], "relaxed_in": "r²SCAN+rVV10", "starting_structure": "a calculated one from the Alexandria database"}, "ground_state": {"method": "r²SCAN+rVV10", "program": "dft", "energy_above_hull_meV_per_atom": 53, "magnetic_order": "none"}, "notes_on_the_results": {"notes": ["The plasma frequency is 3.77 eV at 2° from c, 3.59 at 2° from the normal to the bc plane and 3.48 along b, with a root mean square of 3.61. On their own k-mesh, these sums have 0.54 states per eV and atom at the Fermi level.", "The resistivity times λ is 18.5 × 10⁻¹⁶ Ω m² at 8° from c and 21.8 across that direction, with a harmonic mean of 20.6."]}, "run_times": {"this_property": ["r²SCAN+rVV10 single point with band energies, 19 runs (11 atoms, 180 k-points): from 12 s (bands at 222 k-points) to 69 s (bands at 1,790 k-points) on 16 vCPUs (AMD EPYC), summing to 14 min.", "BoltzTraP2, band interpolation and Boltzmann transport, 4 runs (11 atoms): from 3 s (4 bands, 88 irreducible k-points) to 12 s (5 bands, 1,567 irreducible k-points) on 4 vCPUs (AMD EPYC), summing to 25 s.", "BoltzTraP2, band interpolation and Boltzmann transport, 2 runs (11 atoms, 5 bands): 51 s (4,578 irreducible k-points) and 9.2 min (12,530 irreducible k-points) on 32 vCPUs.", "Together these used 9.1 vCPU-hours."]}}